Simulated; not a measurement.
{"formula": "Mg16WAl12", "space_group": "R3m", "property": "plasma frequency and Fermi velocity", "method": {"name": "r²SCAN", "program": "The DFT code and BoltzTraP2 26.3.1", "known_error": "In our tests on 28 metals, its plasma frequencies missed the measured ones by 13% in the median and were mostly too high, most of all in the magnets Fe and FeSn, at 1.7 and 2.6 times the measured."}, "notes": ["BoltzTraP2 interpolated the bands from 891 irreducible k-points. The sums over the Fermi surface are at 300 K, without spin–orbit coupling. The plasma frequency is Drude's, unscreened. All electrons are taken to have one mean free path λ, which isn't calculated. Correlations that make electrons heavier are left out."], "structure": {"cell": {"a": 14.403, "c": 9.327}, "sites": [["Mg", "3a", 0, 0, 0], ["Mg", "9b", 0.0938, 0.9062, 0.4978], ["Mg", "9b", 0.1195, 0.8805, 0.895], ["Mg", "9b", 0.2021, 0.7979, 0.1238], ["Mg", "18c", 0.041, 0.3596, 0.3696], ["W", "3a", 0, 0, 0.2944], ["Al", "9b", 0.2063, 0.7937, 0.6138], ["Al", "9b", 0.27, 0.73, 0.386], ["Al", "18c", 0.0008, 0.1816, 0.1917]], "relaxed_in": "r²SCAN", "starting_structure": "a calculated one from the Alexandria database"}, "values": {"plasma_frequency_eV": 2.49, "rms_fermi_velocity_1e5_m_per_s": 3.52, "resistivity_times_mean_free_path_1e-16_ohm_m2": 31.7, "lowest_plasma_frequency_eV": 2.43, "highest_plasma_frequency_eV": 2.52, "resistivity_times_mean_free_path_along_best_axis_1e-16_ohm_m2": 30.6, "resistivity_times_mean_free_path_along_worst_axis_1e-16_ohm_m2": 32.4}, "ground_state": {"method": "r²SCAN", "program": "dft", "energy_above_hull_meV_per_atom": 84, "magnetic_order": "none"}, "notes_on_the_results": {"notes": ["The plasma frequency is 2.52 eV in the ab plane and 2.43 along c, with a root mean square of 2.49. On their own k-mesh, these sums have 0.37 states per eV and atom at the Fermi level.", "The resistivity times λ is 32.4 × 10⁻¹⁶ Ω m² in the ab plane and 30.6 along c, with a harmonic mean of 31.7."]}, "run_times": {"this_property": ["r²SCAN single point with band energies, 9 runs (29 atoms, 5×5×5 k-mesh): from 30 s (bands at 26 k-points) to 4.0 min (bands at 891 k-points) on 16 vCPUs (Intel Xeon), summing to 16 min.", "BoltzTraP2, band interpolation and Boltzmann transport, 5 runs (29 atoms, 11 bands): from 2 s (26 irreducible k-points) to 7 s (891 irreducible k-points) on 4 vCPUs (AMD EPYC), summing to 22 s.", "Together these used 4.3 vCPU-hours."]}}